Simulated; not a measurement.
{"formula": "MgZn3O4", "space_group": "Cm", "property": "point defect", "of": {"defect": "Mg on Zn's site", "site": ["Zn", "2a", 0.2474, 0, 0.9094]}, "method": {"name": "DD-RSH-CAM supercell at one k-point, with the atoms held where r²SCAN left them after a search in PBEsol, and corrected for its size", "program": "VASP 6.6.1, with our DFT code for the band gap and the permittivities, and pydefect 0.10.1 for the correction", "known_error": "This sort of defect wasn't checked systematically, but donors' levels deeper than 0.1 eV were 0.4 eV from measured ones on average, and anion vacancies' 0.2 eV."}, "notes": ["An electron that might trap itself beside it wasn't sought. This Mg has no valence electron left to give once the defect's charge is 0, so at +2 the further holes are on the host's atoms, some of which may have formed a new bond. Only the nearest neighbours are listed, so longer bonds may be left out.", "In our tests on nine oxides of Zn, Cd or main-group metals, DD-RSH-CAM's gap was always wider than the measured one, by 0.7 eV on average. So this gap may be too wide, and levels may lie nearer one edge or both than is given.", "The remaining notes are on the crystal's structure and ground state.", "The gap of an oxide of Zn, Cd, In or tetravalent Sn in r²SCAN is often half the real one."], "caution": "Some of these results are doubtful; see the notes after them.", "structure": {"cell": {"a": 11.784, "b": 3.25, "c": 5.609, "beta": 118.43}, "sites": [["Mg", "2a", 0, 0, 0], ["Zn", "2a", 0.2474, 0, 0.9094], ["Zn", "2a", 0.4985, 0, 0.495], ["Zn", "2a", 0.7481, 0, 0.4147], ["O", "2a", 0.0565, 0, 0.7219], ["O", "2a", 0.3064, 0, 0.3042], ["O", "2a", 0.5571, 0, 0.2204], ["O", "2a", 0.8096, 0, 0.8084]], "relaxed_in": "r²SCAN", "starting_structure": "a calculated one from the Materials Project"}, "values": {"host_band_gap_eV": 4.74, "stable_charges": [2, 0], "transition_levels": [{"charges": "+2/0", "above_valence_band_eV": 0.22, "below_conduction_band_eV": 4.52}]}, "ground_state": {"method": "r²SCAN", "program": "our DFT code", "energy_above_hull_meV_per_atom": 25, "magnetic_order": "none"}, "notes_on_the_results": {"notes": ["Charges from +2 to −2 were calculated, in a supercell of 72 atoms whose images lie 9.8 Å apart. There, at one mean-value k-point, away from Γ, VASP relaxed 17 defect structures with PBEsol, and then, with r²SCAN, the best at each charge that the defect held. A relaxation stops, often at its first step in the second functional, once it is predicted to gain under 4 meV more in the first or 8 meV in the second, and that gain is counted. One that runs out of steps may have up to 50 meV left. The size correction (after Kumagai and Oba) uses a static permittivity of 7.6 to 8.6 by axis. Of three sites it is on the one that is lowest at a charge of 0, by 0.00 and 0.01 eV in PBEsol. Its other charges were started only there, and on another site its levels may differ.", "VASP then ran DD-RSH-CAM on two of the defect's structures and on the perfect cell, with the atoms held. Those are the states that were stable in r²SCAN or might become so, and the hybrid hasn't tested any other charge. The valence-band top is the perfect cell's highest level, moved by r²SCAN's step from its k-point to the true top, and the gap of 4.7 eV is DD-RSH-CAM's by our DFT code. DD-RSH-CAM's share of exact exchange falls from 100% at short range to 26% at long range, which is the inverse of the crystal's electronic permittivity, and is half way between at 0.3 Å.", "As the Fermi level rises through the gap, the defect's charge goes from +2 to 0. (+2/0) lies 0.22 eV above the valence-band top and 4.52 eV below the conduction-band bottom. It takes more than one electron at once (negative U), and there the charge +1 lies at most 0.22 eV higher (as 0 with a free hole). No negative state was found to be stable in the gap.", "Counting from the valence-band top, the study from r²SCAN's energies, in HSE06's gap of 3.1 eV, has no level in the gap.", "At a charge of 0, it has 4 O at 1.97 Å, where Zn had 4 O at 1.98 Å. At a charge of +2, it has 4 O at 1.88 to 1.96 Å, where Zn had 4 O at 1.98 Å, and lies 0.3 Å off the site, and 2 O atoms have moved 0.9 Å off their sites.", "At a charge of +2, DD-RSH-CAM leaves a force of 1.5 eV/Å, net of any in the perfect cell, on an atom, so that state might gain up to some tenths of an eV by relaxing.", "That near the valence-band top, and at so high a charge, (+2/0) may not lie in the gap at all, given the error of the correction for the cell's size."]}, "run_times": {"this_property": ["Our DFT code, r²SCAN DFPT permittivity and Born charges with their ground state (8 atoms, 160 k-points, further k-points of its own for the field's response): 32 s on 16 vCPUs (AMD EPYC).", "Our DFT code, RPA@r²SCAN dielectric matrix at one q-point with its ground state (8 atoms, 6 k-points, 848 empty bands, 150 eV screening cutoff): 21 s on 4 vCPUs (AMD EPYC).", "Our DFT code, DD-RSH-CAM single point (8 atoms, 108 k-points): 32 s on 16 vCPUs (AMD EPYC).", "Our DFT code, DD-RSH-CAM's screened stand-in single point with band energies (8 atoms, 108 k-points, bands at 1 k-point): 34 s on 16 vCPUs (AMD EPYC).", "Our DFT code, r²SCAN single point (8 atoms, 96 k-points): 5 s on 4 vCPUs (AMD EPYC 9R45).", "Our DFT code, HSE06 single point with band energies (8 atoms, 108 k-points, bands at 1 k-point): 26 s on 16 vCPUs (AMD EPYC).", "Our DFT code, r²SCAN single point with band energies (8 atoms, 225 k-points, bands at 4 k-points): 7 s on 4 vCPUs (Intel Xeon 6975P-C).", "Our DFT code, r²SCAN DFPT Γ-point phonons, permittivity and Born charges with their ground state (8 atoms, 160 k-points, further k-points of its own for the field's response): 1.8 min on 4 vCPUs (AMD EPYC 9R45).", "pydefect, finite-size charge corrections, 16 runs: 2 to 4 s each on 4 vCPUs (AMD EPYC), summing to 39 s.", "Its runs, timed or not, include those on the perfect crystal, and the semilocal search for the defect's structures."]}}